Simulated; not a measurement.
{"property": "core-level binding energies and their shifts (XPS)", "surface": "bare Ru(0001)", "species": "RuO4 (ruthenium tetroxide), after a reaction on the surface. It is split into O2Ru (bonded to the surface's Ru) and 2 × O (bonded to the surface's Ru). Within the adsorbate 2 Ru–O bonds opened.", "structure_from": "r²SCAN+rVV10 in our DFT code relaxed it, after a search with a learned potential. That search was for the whole adsorbate and met this product on the way, so other products may lie lower, and the barrier to it wasn't calculated. In that functional it lies at -6.69 eV from the clean slab and the free adsorbate.", "series": ["Core levels of the products of the adsorption of compounds of Ru on bare Ru(0001), changing the ligands", "Core levels of the products of the adsorption of RuO4 on the close-packed faces of bare metals, changing the metal", "Core levels of the products of the adsorption of RuO4 on the metals, nitrides and oxides that meet in selective deposition, changing the surface", "Core levels of the products of the adsorption of RuO4 on Ru(0001), changing how the surface is ended"], "slab": "The slab was cut from the bulk crystal, with 4 atomic layers. The lowest 2 are held at the bulk's places. Here its cell has 65 Ru and 4 O in all, on 1.01 nm², which makes 0.99 of the added species per nm².", "definition": "A binding energy is the energy that takes one electron out of that atom's core shell, with the other electrons relaxed and the nuclei held, as in the main line of an X-ray photoelectron spectrum (XPS). It counts from the Fermi level. For a shift from a gas, the clean face's work function is added. A shift is this line less the other, so that a positive one is a higher binding energy. Its initial-state part is the change in the depth of the shell's Kohn–Sham level without a hole, and its final-state part is the rest, which is negative where the hole is better screened. Satellites, multiplets and vibrations are left out.", "method": "Plane-wave PAW DFT in VASP 6.6.1, in r²SCAN, RPBE and PBEsol, all on that one structure, with a cutoff of 450 eV, real-space projectors, Gaussian smearing of 0.15 eV, a shifted 3×3 mesh, and the Coulomb kernel cut off across the vacuum. The PAW files are Ru and O. Each energy is the difference of two self-consistent total energies, with and without the hole (ΔSCF). The hole is spherical and has no spin, and the rest of the core is frozen. The runs have no spin. The electron goes to the Fermi level. Our own classical correction, for a charge and its mirror image with the calculated dipole, takes out the repulsion of the hole's periodic images. Charges are Bader's, from critic2, and count the hole's own. They're only a rough guide to a shift, since a hole makes its atom's basin swell, and the border between two atoms of one element moves easily. So a species' gain of Bader electrons overstates what the hole draws from the slab, most of all where its atom is bonded to the surface. A bond here is a distance within about 0.4 Å of the sum of two covalent radii.", "scale": "The calculation gives only differences, so each functional is made to match one measured line of each element, which no shift depends on: Ru 3d5/2 at 280 eV from the Fermi level in ruthenium (as given by the X-Ray Data Booklet); O 1s at 539.9 eV in H2O gas (as given by Ozaki et al., 2016).", "known_errors": "Our lab check was on faces of metals, clean and with atoms or small molecules. r²SCAN missed 19 measured shifts of the substrate's own top atoms by 0.07 eV on average, or 20% of their mean size (RPBE by 0.06 eV and PBEsol by 0.06 eV), and by 0.1 at most, and had the right sign in 15 of the 15 of 0.2 eV or more. It missed 34 binding energies by 0.20 eV on average, or 0.05% (RPBE by 0.26 eV and PBEsol by 0.27 eV), and by 0.7 at most. In a change of those from one species or surface to another it missed by 0.29 eV, or 23% of the changes' mean size. That met our own marks. It had no case like this one, with such a species on this sort of substrate, so these values' errors may be larger. A transition metal's own line in a compound is less sure: r²SCAN missed 6 measured shifts of Ti, Cr, Fe and Co between gases by 0.45 eV on average, or 18% (HSE06 by 0.30 eV). On the molecules by which we chose the PAW files, r²SCAN's shifts differed on average from those of all-electron PySCF, whose whole core relaxes, by 0.34 eV for Ru (5%; 3 molecules; 0.07 eV in the final-state part alone) and 0.03 eV for O (2%; 8 molecules; 0.05 eV in the final-state part alone). In tests on Al, Cu or Ru, a line moved by 0.02 eV on average and 0.07 at most with the holes twice as far apart, at the same coverage (6 holes, in PBEsol); by 0.01 eV on average and 0.02 at most with a finer k-mesh (6 holes, in PBEsol); by 0.04 eV on average and 0.14 at most with a cutoff of 600 eV and exact projectors (6 holes, in r²SCAN). At the top of a tall species the holes' distance moved one by 0.11 eV. No thicker slab of a metal was tested. No shift of a surface species from a free molecule was checked against measurements, and such a one also has the error of the face's vacuum level. The lines are for this coverage, and include the field of the species in the other cells. In three PBEsol tests outside metals, a quarter of the coverage moved a line by 0.14 to 0.37 eV, or 14 to 27% of the species' change to the vacuum level. A line also depends on its structure: bonds 0.02 Å shorter moved one molecule's Hf 4f by 0.22 eV.", "substrate": {"about": "Its own lines are of a hole in a supercell of 96 atoms of the bulk crystal, at the slab's calculated lattice. The scales' crystals have lattices of their own, so even a pure metal's line can differ a little from the one that sets its scale.", "binding_energy_eV": {"Ru 3d5/2": {"r²SCAN": 279.99, "RPBE": 280.0, "PBEsol": 279.99}}, "clean_face's_work_function_eV": {"r²SCAN": 5.05, "RPBE": 4.87, "PBEsol": 5.17}, "work_function_with_the_species_in_r²SCAN_eV": 5.55}, "lines": [{"line": "Ru 3d5/2", "atom": "Ru1", "which_is": "Ru in O2Ru, bonded to 2 O, and to 2 Ru of the surface", "atoms_like_it_with_itself": 1, "bond_lengths_ang": {"O": [1.67, 1.8], "surface Ru": [2.5, 2.5]}, "height_over_the_clean_face's_outermost_heavy_atom_ang": 2.2, "binding_energy_eV": {"r²SCAN": 281.15, "RPBE": 280.96, "PBEsol": 280.93}, "shifts": [{"from": "the substrate's own line", "eV": {"r²SCAN": 1.16, "RPBE": 0.97, "PBEsol": 0.93}, "initial-state_part_in_r²SCAN_eV": 0.99, "final-state_part_in_r²SCAN_eV": 0.17}, {"from": "free RuO4's Ru bonded to 4 O", "eV": {"r²SCAN": -9.45, "RPBE": -9.05, "PBEsol": -8.74}, "initial-state_part_in_r²SCAN_eV": -5.22, "final-state_part_in_r²SCAN_eV": -4.23}], "in_r²SCAN": {"bader_charge_without_and_with_the_hole_e": [1.08, 0.7], "species'_gain_of_bader_electrons_with_the_hole": 1.16, "correction_for_the_hole's_images_already_included_eV": 0.0}}, {"line": "O 1s", "atom": "O2", "which_is": "O, bonded to 3 Ru of the surface", "atoms_like_it_with_itself": 2, "bond_lengths_ang": {"surface Ru": [1.96, 1.97, 2.02]}, "height_over_the_clean_face's_outermost_heavy_atom_ang": 1.2, "binding_energy_eV": {"r²SCAN": 530.22, "RPBE": 530.33, "PBEsol": 530.55}, "shifts": [{"from": "free RuO4's O bonded to Ru", "eV": {"r²SCAN": -4.05, "RPBE": -3.96, "PBEsol": -3.69}, "initial-state_part_in_r²SCAN_eV": -0.71, "final-state_part_in_r²SCAN_eV": -3.34}], "in_r²SCAN": {"bader_charge_without_and_with_the_hole_e": [-0.85, -0.64], "species'_gain_of_bader_electrons_with_the_hole": 0.83, "correction_for_the_hole's_images_already_included_eV": 0.0}}, {"line": "O 1s", "atom": "O3", "which_is": "O in O2Ru, bonded to Ru, and to Ru of the surface", "atoms_like_it_with_itself": 1, "bond_lengths_ang": {"Ru": [1.8], "surface Ru": [2.0]}, "height_over_the_clean_face's_outermost_heavy_atom_ang": 2.0, "binding_energy_eV": {"r²SCAN": 529.61, "RPBE": 529.71, "PBEsol": 529.91}, "shifts": [{"from": "free RuO4's O bonded to Ru", "eV": {"r²SCAN": -4.66, "RPBE": -4.58, "PBEsol": -4.34}, "initial-state_part_in_r²SCAN_eV": -1.28, "final-state_part_in_r²SCAN_eV": -3.38}], "in_r²SCAN": {"bader_charge_without_and_with_the_hole_e": [-0.8, -0.61], "species'_gain_of_bader_electrons_with_the_hole": 0.88, "correction_for_the_hole's_images_already_included_eV": 0.0}}, {"line": "O 1s", "atom": "O4", "which_is": "O in O2Ru, bonded to Ru", "atoms_like_it_with_itself": 1, "bond_lengths_ang": {"Ru": [1.67]}, "height_over_the_clean_face's_outermost_heavy_atom_ang": 3.3, "binding_energy_eV": {"r²SCAN": 529.27, "RPBE": 529.35, "PBEsol": 529.49}, "shifts": [{"from": "free RuO4's O bonded to Ru", "eV": {"r²SCAN": -5.0, "RPBE": -4.93, "PBEsol": -4.75}, "initial-state_part_in_r²SCAN_eV": -1.44, "final-state_part_in_r²SCAN_eV": -3.56}], "in_r²SCAN": {"bader_charge_without_and_with_the_hole_e": [-0.64, -0.52], "species'_gain_of_bader_electrons_with_the_hole": 0.95, "correction_for_the_hole's_images_already_included_eV": 0.0}}, {"line": "Ru 3d5/2", "atom": "Ru5", "which_is": "surface Ru bonded to 9 Ru, and to O and Ru of the species", "atoms_like_it_with_itself": 2, "bond_lengths_ang": {"Ru": "2.60 to 2.86", "species O": [2.02], "species Ru": [2.5]}, "height_over_the_clean_face's_outermost_heavy_atom_ang": 0.1, "binding_energy_eV": {"r²SCAN": 280.1, "RPBE": 280.09, "PBEsol": 280.1}, "shifts": [{"from": "the substrate's own line", "eV": {"r²SCAN": 0.11, "RPBE": 0.1, "PBEsol": 0.1}, "initial-state_part_in_r²SCAN_eV": 0.12, "final-state_part_in_r²SCAN_eV": -0.01}], "in_r²SCAN": {"bader_charge_without_and_with_the_hole_e": [0.18, -0.13], "correction_for_the_hole's_images_already_included_eV": 0.0}}, {"line": "Ru 3d5/2", "atom": "Ru6", "which_is": "surface Ru bonded to 9 Ru, and to O of the species", "atoms_like_it_with_itself": 5, "bond_lengths_ang": {"Ru": "2.56 to 2.86", "species O": [1.97]}, "height_over_the_clean_face's_outermost_heavy_atom_ang": 0.0, "binding_energy_eV": {"r²SCAN": 280.01, "RPBE": 279.99, "PBEsol": 280.0}, "shifts": [{"from": "the substrate's own line", "eV": {"r²SCAN": 0.01, "RPBE": -0.01, "PBEsol": 0.0}, "initial-state_part_in_r²SCAN_eV": 0.08, "final-state_part_in_r²SCAN_eV": -0.07}], "in_r²SCAN": {"bader_charge_without_and_with_the_hole_e": [0.25, -0.06], "range_of_the_like_atoms'_initial-state_shifts_from_this_one_eV": [-0.08, 0.06], "correction_for_the_hole's_images_already_included_eV": 0.0}}], "agreement_of_the_functionals": {"shifts_whose_sign_they_agree_on": 5, "shifts_whose_sign_they_disagree_on": 0, "other_shifts_within_0.1_eV_of_zero_in_one_or_more": 2, "their_mean_span": "0.27 eV, or 8% of the shifts' mean size"}, "clean_face's_top_atoms'_binding_energies_in_r²SCAN_eV": ["Ru bonded to 9 Ru, 0.0 Å deep: 279.65", "Ru bonded to 12 Ru, 2.0 Å deep: 280.16"], "structure": {"about": "In Å, with z along the outward normal. The atoms with lines are numbered, and the rest of the species and the slab's nearest atoms follow.", "cell_ang": [[10.788, 0.0, 0.0], [-5.394, 9.343, 0.0], [0.0, 0.0, 20.0]], "atoms": ["Ru1 0.00 0.00 0.00", "O2 -0.94 -2.67 -0.98", "O3 1.55 -0.90 -0.11", "O4 -1.04 0.60 1.15", "Ru5 -0.99 -0.97 -2.08", "Ru6 3.21 1.28 -2.11", "O 1.84 2.15 -0.98", "Ru 1.75 3.75 -2.11", "Ru -2.37 -3.39 -2.11", "Ru 0.49 -3.42 -2.11", "Ru 1.78 -1.03 -2.09", "Ru 0.35 1.34 -2.08", "Ru 4.45 2.09 -4.20", "Ru 3.10 -0.23 -4.19", "Ru 5.79 1.32 -2.17", "Ru -2.28 -0.24 -4.21", "Ru 4.46 -1.00 -2.17", "Ru 0.39 -0.23 -4.18", "Ru -2.27 1.31 -2.15", "Ru 4.49 3.64 -2.19", "Ru -3.69 -0.99 -2.18", "Ru 1.77 2.11 -4.27", "Ru -0.94 -2.58 -4.27", "Ru 4.41 -5.65 -2.18", "Ru 3.09 -3.37 -2.17"]}, "run_times": ["the ground state of a slab in VASP, in PBEsol and then RPBE and then r²SCAN (69 atoms): 2,141 s on 16 vCPUs (AMD EPYC).", "a core hole of a slab in VASP, in PBEsol and then RPBE and then r²SCAN, 6 runs (69 atoms): 1,032 to 2,274 s each on 16 vCPUs (AMD EPYC, Intel Xeon)."]}